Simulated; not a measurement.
{"formula": "OsSe2Cl12", "space_group": "Fdd2", "property": "magnetic ground state among collinear orders", "method": {"name": "r²SCAN+rVV10", "program": "dft", "known_error": "On insulators without a U in our tests, it told rightly whether a magnet has a net moment or is an antiferromagnet in 124 of 135, missed measured ordered moments by 0.4 μB on average, and gave an order to 9 of 22 that really have none. Its competing phases and elements may have used any of our builds. Put on one zero, their energies agreed within 0.13 meV per atom in nine of ten, but about one magnetic run in fifty ended in another state."}, "notes": ["The moments are spins alone, and a site's is that within a sphere whose radius is about 0.4 of its atom's shortest bond. That holds only a third to three quarters of a 4d or 5d ion's spin.", "A label such as Cl2 counts that element's sites, in the structure's order.", "The values with spin–orbit coupling rest on a further run, with no atom moved and the spins started along c. All the others leave it out.", "Only estimates put some other structures of this formula higher, so one may still be lower. They rest on stored DFT results in the DFT code's r²SCAN+D3, shifted by a fit to the scale of the DFT code's r²SCAN+rVV10. Only the shift depends on structures that a learned potential relaxed.", "Without a U, the gap in r²SCAN+rVV10 of a compound with moments on an open d shell can be several times too narrow.", "The magnetic orders were compared without spin–orbit coupling, which is strong on Os, and can change which is lowest."], "caution": "Some of these results are doubtful; see the notes after them.", "structure": {"cell": {"a": 11.459, "b": 12.458, "c": 21.065}, "sites": [["Os", "8a", 0, 0, 0], ["Se", "16b", 0.0085, 0.2212, 0.5829], ["Cl", "16b", 0.1165, 0.165, 0.5038], ["Cl", "16b", 0.1177, 0.4257, 0.5791], ["Cl", "16b", 0.1174, 0.1542, 0.0001], ["Cl", "16b", 0.1177, 0.42, 0.4238], ["Cl", "16b", 0.1231, 0.1606, 0.6591], ["Cl", "16b", 0.1214, 0.4063, 0.0792]], "relaxed_in": "r²SCAN+rVV10", "starting_structure": "a calculated one from the Materials Project"}, "values": {"magnetic_order": "antiferromagnetic", "kind_of_order_is_decided_in_this_method": true, "net_moment_μB_per_formula_unit": 0.0, "site_moments_μB": {"Os": [1.15, -1.15], "Cl2": [0.06, -0.06], "Cl3": [0.04, -0.04], "Cl4": [0.07, -0.07]}, "with_spin_orbit": {"sizes_of_spin_moments_μB": {"Os": 1.05}}, "without_it_on_the_same_k_points": {"sizes_of_spin_moments_μB": {"Os": 1.15}}, "list_of_orders": [{"order": "spins opposed in 3/4 of the Os–Os pairs at 6.76 Å", "energy_meV_per_magnetic_atom": -1.2}, {"order": "the ground state's order (spins opposed in all of the Os–Os pairs at 6.76 Å)", "energy_meV_per_magnetic_atom": -1.1}, {"order": "spins opposed in half of the Os–Os pairs at 6.76 Å", "energy_meV_per_magnetic_atom": -1.1}, {"order": "spins opposed in 1/4 of the Os–Os pairs at 6.76 Å", "energy_meV_per_magnetic_atom": -0.4}, {"order": "parallel spins", "energy_meV_per_magnetic_atom": 0}]}, "ground_state": {"method": "r²SCAN+rVV10", "program": "dft", "energy_above_hull_meV_per_atom": 0}, "notes_on_the_results": {"notes": ["By their coarse meshes of k-points, the list's energies can be several meV off.", "Spins are opposed in all of the Os–Os pairs at 6.76 Å and in none at 8.46 Å. The spins form alternating (001) layers, 5.3 Å apart. With its spins parallel, the net moment is 2.00 μB per formula unit, which counts the spin outside the spheres too.", "This is the lowest state found from nine collinear starts. The list's distances and energies, per Os, are from rougher runs with fewer k-points, on the structure relaxed from parallel spins. With the full k-points, and relaxed only where that promised a gain, this state lies 1.1 meV per Os below parallel spins. Relaxing this order promised next to no gain, so its structure is the one to which the parallel start relaxed. The order that is lowest in the list has no final run to set against this one, so the pattern of the opposed spins is in doubt. The list leaves out the state without moments, which lies at +632."]}}